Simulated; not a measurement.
{"formula": "Sr2MgSbO6", "space_group": "Fm-3m", "property": "magnetocrystalline anisotropy and orbital moments", "method": {"name": "r²SCAN with spin–orbit coupling, by second variation with a local stand-in for r²SCAN's exchange–correlation kernel in the spins' response", "program": "dft", "known_error": "On 20 ferromagnetic metals in our tests, given their measured structures and orders, it had the measured easy direction for 15 and the anisotropy constant within a factor of two for 10, but another order can reverse its sign."}, "notes": ["These values belong to the calculated collinear order, which may well not be the real one, and another order would have others.", "The finest k-mesh has 343 points, with 80 empty bands and a smearing of 0.1 eV.", "By its cubic symmetry the crystal has no anisotropy of second order.", "The remaining notes are on the crystal's structure and ground state.", "r²SCAN can give a metal moments that are too large, or that the real one lacks, and can choose the wrong order."], "caution": "The crystal's structure or ground state is in some doubt; see the notes after the results.", "values": {"anisotropy_constant_MJ_per_m3": null}, "structure": {"cell": {"a": 7.991}, "sites": [["Sr", "8c", 0.25, 0.25, 0.25], ["Mg", "4a", 0, 0, 0], ["Sb", "4b", 0.5, 0.5, 0.5], ["O", "24e", 0.2545, 0, 0]], "relaxed_in": "r²SCAN", "starting_structure": "a calculated one from the Open Quantum Materials Database"}, "ground_state": {"method": "r²SCAN", "program": "dft", "energy_above_hull_meV_per_atom": 38, "magnetic_order": "ferromagnetic", "kind_of_order_is_decided_in_this_method": false}, "notes_on_the_results": {"notes": ["None of the figures below is given as a value, since it is an oxide or a halide that comes out as a metal, which is often false and then spoils the anisotropy.", "Spin–orbit coupling is added to the collinear state by second variation. In r²SCAN the spin moments within atomic spheres are O 0.16 μB. The net spin moment gives μ₀M = 0.09 T.", "Orbital moments within atomic spheres are all under 0.002 μB.", "The remaining notes are on the crystal's structure and ground state.", "The magnetic order is undecided, since the lowest states are too close to rank with confidence.", "The crystal's carriers and moments are those of holes in its anions' p bands. A functional without exact exchange spreads such holes too far, and so can a hybrid on the same symmetric structure. A real crystal would probably trap them, on single anions or in bonds between two, and not be a magnetic metal."]}, "run_times": {"this_property": ["r²SCAN single point with force-theorem magnetic anisotropy (10 atoms, 7×7×7 k-mesh, spin-polarised): 31 s on 4 vCPUs (AMD EPYC)."]}}